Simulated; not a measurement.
{"formula": "C10H24Br6Ga2P2", "space_group": "P-1", "property": "orbital make-up of the electronic states", "method": {"name": "r²SCAN+rVV10, with Löwdin's projections of the states", "program": "our DFT code", "known_error": "In our tests on 61 crystals, our DFT code and VASP agreed within 0.05 eV on a centre and 1 point on a share nine times in ten, but another choice of orbitals often changes a share by 10 to 60% of itself, and typically moves a centre by 0.1 eV, or by 0.3 for an early metal's d and 0.7 for a metal's p."}, "notes": ["Our DFT code projects the states on free atoms' orbitals, made orthogonal by Löwdin's method, and our own script averages over energy, so counts and shares are approximate.", "A shell's centre is the mean energy of the middle 80% of its filled states, over all its element's atoms, and its marks are the means around their 10% and 90% points. Its count includes its share of the bonds, so a formally empty shell has one too.", "Energies are from the valence-band top, and states are counted down to −12 eV, or −17 for Ga 4s, Ga 4p, C 2p, P 3p and Br 4p. A shell may have gaps between its marks, so its centre is a mean and needn't be a level. Weight in a distant band can pull a mark far out, and the centre too.", "The shares of the highest filled and the lowest empty state are means over any states that are degenerate with them. Those within 0.3 eV can differ, since a flatter band nearby can outweigh that state.", "The rest of the states lies in shells that aren't named, such as most elements' outer s, or in no orbital, as between the atoms.", "These states are calculated without spin–orbit coupling, which would split Br 4p.", "The remaining notes are on the crystal's structure and ground state.", "In a crystal of molecules, the gap in r²SCAN+rVV10 was typically 35 to 45% narrower than by G₀W₀ in our tests."], "values": {"filled_shells": {"Ga 4s": {"electrons_per_atom": 1.0, "centre_eV": -6.65, "lower_mark_eV": -13.9, "upper_mark_eV": -4.6}, "Ga 4p": {"electrons_per_atom": 1.7, "centre_eV": null, "lower_mark_eV": null, "upper_mark_eV": -1.6}, "C 2p": {"electrons_per_atom": 3.4, "centre_eV": null, "lower_mark_eV": null, "upper_mark_eV": -2.1}, "P 3p": {"electrons_per_atom": 2.9, "centre_eV": null, "lower_mark_eV": null, "upper_mark_eV": -0.7}, "H 1s": {"electrons_per_atom": 0.7, "centre_eV": -4.77, "lower_mark_eV": -10.2, "upper_mark_eV": -2.2}, "Br 4p": {"electrons_per_atom": 5.4, "centre_eV": -1.09, "lower_mark_eV": -3.1, "upper_mark_eV": -0.3}}, "shares_within_0.3_eV_of_the_valence_band_top_percent": {"Br 4p": 78, "P 3p": 10, "C 2p": 6, "H 1s": 3, "Ga 4p": 1, "the rest": 2}, "shares_within_0.3_eV_of_the_conduction_band_bottom_percent": {"Ga 4s": 40, "Br 4p": 29, "P 3p": 6, "Ga 4p": 4, "H 1s": 4, "C 2p": 2, "the rest": 13}, "shares_of_the_highest_filled_state_percent": {"Br 4p": 64, "P 3p": 17, "C 2p": 10, "H 1s": 4, "Ga 4p": 1, "Ga 4s": 1, "the rest": 3}, "shares_of_the_lowest_empty_state_percent": {"Ga 4s": 40, "Br 4p": 27, "H 1s": 6, "P 3p": 6, "Ga 4p": 5, "C 2p": 2, "the rest": 14}}, "structure": {"cell": {"a": 7.219, "b": 7.414, "c": 10.694, "alpha": 85.33, "beta": 88.46, "gamma": 80.19}, "sites": [["Ga", "2i", 0.1707, 0.2834, 0.2641], ["C", "2i", 0.0504, 0.0601, 0.8284], ["C", "2i", 0.0519, 0.0209, 0.5573], ["C", "2i", 0.2153, 0.9075, 0.8631], ["C", "2i", 0.2933, 0.8105, 0.3214], ["C", "2i", 0.4102, 0.7751, 0.2022], ["P", "2i", 0.0893, 0.9891, 0.2991], ["H", "2i", 0.0469, 0.9161, 0.0923], ["H", "2i", 0.0883, 0.159, 0.546], ["H", "2i", 0.097, 0.1909, 0.8014], ["H", "2i", 0.1819, 0.9226, 0.5733], ["H", "2i", 0.1685, 0.7794, 0.8969], ["H", "2i", 0.2443, 0.6863, 0.362], ["H", "2i", 0.2954, 0.9499, 0.9375], ["H", "2i", 0.3113, 0.878, 0.7841], ["H", "2i", 0.3347, 0.7162, 0.133], ["H", "2i", 0.3776, 0.8553, 0.3926], ["H", "2i", 0.4521, 0.9008, 0.1587], ["H", "2i", 0.4625, 0.3233, 0.7749], ["Br", "2i", 0.0974, 0.5229, 0.6685], ["Br", "2i", 0.2512, 0.3402, 0.0547], ["Br", "2i", 0.4215, 0.2941, 0.3958]], "relaxed_in": "r²SCAN+rVV10", "starting_structure": "a measured one from the Crystallography Open Database"}, "ground_state": {"method": "r²SCAN+rVV10", "program": "our DFT code", "energy_above_hull_meV_per_atom": 3, "magnetic_order": "none"}, "notes_on_the_results": {"notes": ["Part of Ga 4p lies far down, among the s bands, which pull its lower mark down to −13.8 eV, and can pull its centre too, which comes out at −5.10 eV, so neither is given as a value.", "Part of C 2p lies far down, among the s bands, which pull its lower mark down to −8.2 eV, and can pull its centre too, which comes out at −4.27 eV, so neither is given as a value.", "Part of P 3p lies far down, among the s bands, which pull its lower mark down to −11.9 eV, and can pull its centre too, which comes out at −4.29 eV, so neither is given as a value."]}, "run_times": {"this_property": ["Our DFT code, r²SCAN+rVV10 single point with density of states (44 atoms, 48 k-points, 384-point k-mesh for the density of states): 1.9 min on 16 vCPUs (AMD EPYC)."]}}